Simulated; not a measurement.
{"formula": "H3BO3", "space_group": "P-1", "property": "band gap under pressure", "method": {"name": "r²SCAN+rVV10, from cells of slightly less and more volume with the shape and atoms relaxed, at 0 K", "program": "dft", "known_error": "In our tests of r²SCAN on nine mostly stiff crystals without moments, the gap's dE/d ln V was on average 1.0 eV from the measured one and its dE/dP 7 meV per GPa, though a soft crystal's error per GPa can be many times that."}, "notes": ["Its molecules, chains or layers are only weakly bound to one another, so the modulus, and any slope per GPa, is rough.", "The remaining notes are on the crystal's structure and ground state.", "In a crystal of molecules, the gap in r²SCAN+rVV10 was typically 35 to 45% narrower than by G₀W₀ in our tests."], "structure": {"cell": {"a": 6.037, "b": 6.93, "c": 6.956, "alpha": 119.68, "beta": 92.17, "gamma": 102.5}, "sites": [["H", "2i", 0.2345, 0.2669, 0.0206], ["H", "2i", 0.239, 0.0511, 0.4549], ["H", "2i", 0.2536, 0.693, 0.1641], ["H", "2i", 0.2544, 0.9111, 0.7308], ["H", "2i", 0.2573, 0.3457, 0.3848], ["H", "2i", 0.2596, 0.622, 0.8051], ["B", "2i", 0.2327, 0.3103, 0.7593], ["B", "2i", 0.2669, 0.6535, 0.4288], ["O", "2i", 0.2204, 0.1783, 0.8554], ["O", "2i", 0.2354, 0.2142, 0.5339], ["O", "2i", 0.2455, 0.5399, 0.8885], ["O", "2i", 0.2603, 0.7804, 0.3288], ["O", "2i", 0.2712, 0.7524, 0.655], ["O", "2i", 0.2658, 0.4269, 0.301]], "relaxed_in": "r²SCAN+rVV10", "starting_structure": "a calculated one from the Materials Project"}, "values": {"gap_slope_with_pressure_meV_per_GPa": 149, "gap_slope_with_log_volume_eV": -2.15, "least_direct_gap_slope_with_log_volume_eV": -1.73, "hydrostatic_bulk_modulus_GPa": 14.4}, "ground_state": {"method": "r²SCAN+rVV10", "program": "dft", "energy_above_hull_meV_per_atom": 0, "band_gap_eV": 6.84, "magnetic_order": "none"}, "notes_on_the_results": {"notes": ["With 2% less and more volume (steps of 0.02 in ln V), and the shape and atoms relaxed, the pressure changes by +0.31 and −0.27 GPa, which is a bulk modulus of 14.4 GPa. Each 1% of volume changes a by 0.62%, b by 0.17% and c by 0.14%, and the angles too.", "The r²SCAN+rVV10 gap changes by +44 meV when squeezed and by −42 meV when stretched, so dE/d ln V is −2.15 eV and dE/dP is 149.0 meV per GPa.", "The least direct gap changes by +35 meV when squeezed and by −34 meV when stretched, so its dE/d ln V is −1.73 eV and its dE/dP is 119.8 meV per GPa."]}, "run_times": {"this_property": ["r²SCAN+rVV10 relaxation in a fixed cell, 11 runs (28 atoms, 180 k-points): from 12 s (1 step) to 44 s (6 steps) on 16 vCPUs (AMD EPYC), summing to 3.9 min.", "r²SCAN+rVV10 single point with band energies, 3 runs (28 atoms, 48 k-points): from 6 s to 11 s (both of those: bands at 78 k-points) on 16 vCPUs (AMD EPYC), summing to 24 s.", "Together these used 69 vCPU-minutes."]}}